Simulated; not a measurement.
{"formula": "Ti5Fe4Co", "space_group": "P4/mmm", "property": "magnetocrystalline anisotropy and orbital moments", "method": {"name": "r²SCAN with spin–orbit coupling, in the projected form, by second variation, summed by tetrahedra", "program": "dft", "known_error": "On 20 ferromagnetic metals in our tests, given their measured structures and orders, it had the measured easy direction for 16 and the anisotropy constant within a factor of two for 10, but another order can reverse its sign. r²SCAN has no unique form for spins that can tilt. On 60 random magnets with small cells, in the DFT code but with smearing, older PAW data and coarser k-meshes, the spin–orbit part in its multicollinear form, which we trust less, differed from the projected form's by a median of 21%, and had the other sign for 6. In the projected form, second variation came within 10% of self-consistent runs for 56 of the 58 of those that had both."}, "notes": ["The anisotropy is for 0 K, and includes the dipolar energy. We haven't tested the orbital moments against measurements.", "An element's sites are numbered as they come in the structure.", "The remaining notes are on the crystal's structure and ground state.", "r²SCAN puts the magnetic metals Cr, Fe and Co too low in energy beside many of their compounds, so one that has been made can seem unstable, most of all where that element is among its competing phases.", "r²SCAN can give a metal moments that are too large, or that the real one lacks, and can choose the wrong order."], "caution": "The crystal's structure or ground state is in some doubt; see the notes after the results.", "values": {"anisotropy_constant_MJ_per_m3": 0.04, "anisotropy_energy_meV_per_magnetic_atom": 0.0065, "easy_axis": "c", "direction_is_clear_of_the_k_point_error": true, "spin_magnetisation_T": 0.1, "orbital_moments_μB": {"spins along c": {"Ti1": -0.009, "Ti2": -0.011, "Ti3": -0.013, "Fe1": 0.011, "Fe2": 0.015, "Co": 0.042}, "spins along a": {"Ti1": -0.009, "Ti2": -0.01, "Ti3": -0.013, "Fe1": 0.012, "Fe2": 0.017, "Co": 0.043}}}, "structure": {"cell": {"a": 2.946, "c": 14.914}, "sites": [["Ti", "1a", 0, 0, 0], ["Ti", "2g", 0, 0, 0.1983], ["Ti", "2g", 0, 0, 0.3972], ["Fe", "2h", 0.5, 0.5, 0.099], ["Fe", "2h", 0.5, 0.5, 0.2986], ["Co", "1d", 0.5, 0.5, 0.5]], "relaxed_in": "r²SCAN", "starting_structure": "a calculated one from the Alexandria database"}, "ground_state": {"method": "r²SCAN", "program": "dft", "energy_above_hull_meV_per_atom": 10, "magnetic_order": "ferromagnetic", "kind_of_order_is_decided_in_this_method": false}, "notes_on_the_results": {"notes": ["Spin–orbit coupling is added to the collinear state by second variation. In r²SCAN the spin moments within atomic spheres are Ti1 −0.41, Ti2 −0.48, Ti3 −0.46, Fe1 0.71, Fe2 1.06, Co 1.33 μB. The magnetic atoms are taken to be those of Fe1, Fe2 and Co.", "The easy axis is c. Spins at right angles to it, along a, cost 0.0065 meV per magnetic atom more, so K = 0.040 MJ/m³, to within about 0.005 from the k-points and how they are summed.", "In meV per magnetic atom, the energy along a less that along c is made of +0.0087 from spin–orbit coupling in second variation with smearing, −0.0011 from removing the smearing and −0.0011 from the dipolar fields between the atoms (without a sample's shape). Half the change in each element's spin–orbit energy is Ti −0.0010, Fe +0.0056, Co +0.0038. That splits what two elements cause together equally between them, and would add up to the first part if second order were exact.", "Orbital moments are means over a site's atoms, projected on orthogonalised (Löwdin) atomic orbitals, in second variation, and positive where parallel to the atom's spin.", "The anisotropy field 2|K|/M would be 0.99 T and the hardness 2.20, but no field, magnetic hardness or energy product is given as a value where μ₀M is under 0.2 T.", "The dipolar part is summed over the spin density of the run without spin–orbit coupling. It leaves out each atom's field on itself, taking an atom to be all the points that lie nearest to it.", "In its projected form, r²SCAN sees the spin density only along the direction that is being tested, so a tilt of the spins away from that direction has no exchange field.", "The moments in this calculation differ from the ground state's by up to 0.15 μB, so it may be in another electronic state, with another anisotropy.", "The finest k-mesh has 4,056 points. The directions' energies are summed on it by tetrahedra, which have no smearing but converge more slowly with the k-mesh. The density, the spin and orbital moments and the elements' shares have a Gaussian smearing of 0.1 eV. The PAW data and the cutoff, of 561 eV, are the defaults of the DFT code.", "The remaining notes are on the crystal's structure and ground state.", "The magnetic order is undecided, since the lowest states are too close to rank with confidence."]}, "run_times": {"this_property": ["r²SCAN single point (10 atoms, 507 k-points, spin-polarised): 40 s on 4 vCPUs (Intel Xeon).", "NumPy and SciPy, dipolar sum over the spin density: 5 s on 4 vCPUs (Intel Xeon).", "r²SCAN single point with force-theorem magnetic anisotropy, continued from the converged state (10 atoms, 507 k-points, 4,056-point k-mesh for the non-self-consistent bands, spin-polarised): 5.4 min on 4 vCPUs (Intel Xeon).", "Together these used 25 vCPU-minutes."]}}